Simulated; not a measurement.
{"material": "amorphous SiO₂/largely crystalline HfO₂ with an oxide layer of 75% Ba and 25% Ag", "family": "dipole layers between amorphous silica and largely crystalline hafnia", "design": {"dopant": "Ba", "codopant": "Ag", "share": 25}, "added_cations_1e14_per_cm2": {"Ag": 1.81, "Ba": 5.44}, "method": "Learned potentials made this structure. NEP89 quenched the two films, and PET-MAD relaxed them, and then, with every mass set to 25 u, melted the middle of the stack at 5000 K, held it at 3200 K for 4.5 ps, cooled it to 1400 K in 9 ps and then to 100 K, and relaxed it. r²SCAN at 500 eV (PAW, Γ point, dipole correction) then relaxed it for up to 12 steps, towards 0.12 eV/Å. Atoms tagged 0 stayed where the potentials put them, and those tagged 2 moved as one body. The undoped stacks' and crystalline oxides' values were calculated beforehand in the DFT code, with the same PAW files. A threshold shift is the vacuum step of a blank, which is the same stack with a layer of HfO₂, less this stack's.", "check_against_measurements": "This method missed its check: for six elements, differences between mean shifts were 0.32 V off, where 0.25 was allowed and predicting no change gives 0.44. That supports a large change's direction, and not its size. The other quantities are unchecked. No measured shift was compared for Ag. No measured shift was compared for Ba.", "limits": "There is no silicon channel, gate metal or fixed charge, and the layer was put at the interface by hand. The potentials have no explicit long-range electrostatics. PET-MAD's energies favour large dipoles more than r²SCAN's do, so it probably exaggerates differences between layers. The slab's free faces can set its gap. The melt's height is fixed by an assumed volume for each oxide, which the added thickness mostly repeats.", "note": "This is one small glass. Its step scatters from glass to glass by 0.6 to 1.2 V, depending on the layer, so only the mean of many is a prediction. A state's shares are as the DFT code divides it among the atoms, and another division would give other shares.", "zero_of_the_shifts": "The blank only adds HfO₂ to HfO₂, which should shift nothing, yet its vacuum step lies 0.26 ± 0.05 V from that of the stack with no layer, for an unknown cause. So the zero of these shifts is unsure by about that much, and those from the blank were mostly more negative than the measured ones.", "threshold_shift_of_all_cells_V": {"mean": -1.365, "standard_error": 0.095, "cells": 126, "mean_from_the_stack_with_no_layer": -1.102}, "r2SCAN": {"vacuum_step_hafnia_less_silica_eV": -0.082, "slab_gap_eV": 3.143, "highest_filled_state_shares": {"O": 0.48, "Si": 0.01, "Hf": 0.02, "Ba": 0.01, "Ag": 0.48}, "lowest_empty_state_shares": {"O": 0.45, "Si": 0.05, "Hf": 0.03, "Ba": 0.12, "Ag": 0.35}, "threshold_shift_V": -1.346, "largest_force_left_eV_per_angstrom": 0.223, "dopants": {"Ag": {"effective_coordination_number": 3.18, "oxygen_bond_angstrom": 2.287, "share_of_its_oxygens_on_Si": 0.67, "share_of_its_oxygens_on_Hf": 0.5}, "Ba": {"effective_coordination_number": 5.6, "oxygen_bond_angstrom": 2.723, "share_of_its_oxygens_on_Si": 0.62, "share_of_its_oxygens_on_Hf": 0.42}}, "Si_O_Si_bridges": 43, "oxygens_on_one_Si": 10, "O_O_bonds": 0}, "structure_from_the_learned_potentials": {"cell_angstrom": [10.5, 10.5, 29.0], "elements": "O Si Si Si O O O Si O O O Si Si O Si O Si Si Si O Si O O Si O O O Si Si O O O O O Si O O Si O O Si O O O O Si O O Si O O O O Si O Si O O O Si Si O O Si O O O O O O O O O O O O O O O Hf O O O Hf O O O Hf O O Hf O Hf O O O O Hf O O O Hf O O Hf O O Hf Hf Hf O O O Hf O Hf O O O O O Hf Hf Hf Hf O O O Hf Hf O O Hf O O O Hf Hf Hf O Hf O O O Ba O Ba Ba O O O Ba Ba O Ag O Ag O Ba", "tags": "001111000001101110010001101001100011101001111100110101001111100011011110122121111112121212212111211222211221211221212212121221111222122211212221111111111111111", "positions_angstrom": [[3.377, 3.662, 5.72], [4.443, 4.417, 6.704], [7.053, 6.489, 8.923], [9.909, 1.985, 13.512], [6.599, 5.407, 10.023], [2.405, 6.216, 10.874], [4.053, 10.207, 8.169], [3.452, 9.07, 7.166], [10.32, 10.194, 5.534], [0.429, 7.787, 6.817], [9.6, 4.135, 7.032], [1.306, 1.336, 14.842], [4.724, 0.498, 9.37], [0.727, 4.237, 5.077], [5.967, 4.6, 11.298], [3.737, 1.752, 9.302], [1.6, 7.612, 11.03], [1.226, 7.245, 8.166], [0.24, 4.218, 8.15], [2.337, 4.847, 13.218], [5.361, 7.169, 6.649], [0.87, 9.965, 7.989], [9.397, 2.346, 5.043], [7.094, 8.298, 11.288], [0.407, 1.373, 9.964], [4.699, 8.564, 6.262], [8.343, 1.848, 10.452], [9.644, 3.925, 5.445], [10.428, 0.563, 8.664], [4.082, 9.288, 13.252], [8.997, 10.316, 9.015], [4.219, 6.012, 6.582], [7.773, 5.666, 7.676], [6.551, 6.678, 5.657], [10.486, 9.545, 16.374], [5.38, 3.245, 10.537], [10.099, 3.811, 9.618], [0.819, 9.331, 6.489], [7.056, 4.17, 12.358], [2.749, 7.837, 8.004], [1.814, 3.294, 5.923], [7.808, 7.57, 9.916], [10.129, 2.868, 12.101], [0.213, 2.673, 14.813], [2.805, 1.707, 14.627], [3.003, 5.03, 11.801], [6.019, 4.172, 6.312], [0.948, 5.666, 8.262], [7.766, 0.406, 9.858], [6.344, 0.69, 9.115], [9.992, 1.498, 7.411], [7.695, 7.636, 12.586], [1.41, 1.772, 5.513], [3.978, 3.271, 9.668], [2.364, 9.515, 6.038], [7.235, 5.285, 6.167], [2.769, 8.749, 11.031], [8.379, 1.809, 13.823], [0.72, 7.759, 9.635], [9.866, 2.478, 10.56], [4.21, 9.111, 11.675], [4.112, 3.984, 8.229], [5.928, 7.349, 8.177], [10.37, 1.303, 5.829], [4.619, 0.031, 10.925], [8.99, 10.156, 16.514], [1.483, 3.366, 7.521], [7.452, 9.927, 11.126], [0.438, 0.692, 13.542], [0.148, 8.383, 15.31], [2.857, 3.786, 10.699], [8.346, 4.826, 5.05], [9.687, 3.772, 18.001], [3.482, 5.442, 22.139], [10.481, 0.191, 22.136], [8.606, 5.68, 16.447], [6.981, 7.969, 21.949], [3.554, 9.727, 18.217], [6.785, 4.419, 18.58], [3.582, 8.342, 19.839], [5.293, 6.876, 20.256], [1.549, 4.016, 19.705], [0.615, 7.55, 12.274], [10.482, 3.968, 23.525], [1.1, 0.303, 16.121], [8.73, 2.674, 23.896], [7.194, 1.713, 18.259], [1.732, 1.305, 22.419], [5.247, 9.472, 20.121], [5.231, 7.927, 23.905], [3.482, 3.967, 23.522], [5.394, 1.101, 16.409], [5.233, 1.304, 22.419], [7.071, 7.03, 18.266], [1.794, 6.843, 20.322], [1.732, 9.357, 20.049], [3.48, 2.716, 21.936], [8.61, 0.251, 18.455], [5.223, 1.908, 20.08], [1.735, 5.114, 23.956], [3.482, 0.189, 22.133], [8.732, 6.56, 22.436], [1.731, 2.674, 23.89], [4.639, 5.282, 11.944], [2.037, 5.623, 18.544], [8.732, 10.371, 23.953], [10.482, 5.444, 22.144], [6.944, 8.305, 19.832], [10.481, 9.224, 23.532], [1.772, 0.261, 18.592], [3.54, 7.016, 18.291], [5.232, 2.673, 23.891], [10.474, 2.72, 21.938], [8.733, 5.524, 18.507], [5.232, 5.113, 23.955], [0.059, 8.022, 19.796], [10.473, 7.971, 21.95], [8.729, 7.928, 23.911], [0.423, 9.169, 17.923], [6.98, 2.717, 21.936], [5.446, 5.735, 16.31], [8.731, 1.307, 22.422], [7.159, 2.932, 19.878], [5.234, 6.556, 22.433], [6.983, 3.966, 23.524], [8.687, 1.529, 20.289], [6.819, 9.674, 18.202], [8.765, 4.132, 20.24], [5.206, 0.5, 18.264], [3.482, 9.222, 23.528], [6.984, 5.442, 22.141], [1.733, 10.37, 23.95], [10.339, 2.881, 19.705], [5.231, 10.369, 23.951], [1.729, 7.928, 23.903], [8.734, 5.115, 23.957], [5.333, 5.863, 18.234], [3.306, 2.862, 19.817], [6.982, 9.222, 23.531], [1.718, 1.525, 20.289], [1.732, 6.557, 22.433], [6.983, 0.189, 22.136], [3.479, 7.967, 21.948], [8.769, 6.842, 20.272], [7.884, 3.16, 16.173], [10.444, 1.255, 18.416], [7.224, 7.646, 15.666], [3.761, 3.97, 15.364], [2.024, 5.081, 16.687], [3.929, 4.479, 18.837], [3.25, 1.716, 18.215], [0.402, 5.842, 15.126], [6.236, 1.611, 12.651], [8.852, 9.301, 19.804], [4.519, 10.438, 14.972], [0.103, 6.491, 18.415], [1.83, 8.935, 13.827], [5.465, 8.165, 11.192], [9.265, 5.885, 11.671]]}, "structure_after_r2SCAN": {"cell_angstrom": [10.5, 10.5, 29.0], "elements": "O Si Si Si O O O Si O O O Si Si O Si O Si Si Si O Si O O Si O O O Si Si O O O O O Si O O Si O O Si O O O O Si O O Si O O O O Si O Si O O O Si Si O O Si O O O O O O O O O O O O O O O Hf O O O Hf O O O Hf O O Hf O Hf O O O O Hf O O O Hf O O Hf O O Hf Hf Hf O O O Hf O Hf O O O O O Hf Hf Hf Hf O O O Hf Hf O O Hf O O O Hf Hf Hf O Hf O O O Ba O Ba Ba O O O Ba Ba O Ag O Ag O Ba", "tags": "001111000001101110010001101001100011101001111100110101001111100011011110122121111112121212212111211222211221211221212212121221111222122211212221111111111111111", "positions_angstrom": [[3.377, 3.662, 5.72], [4.443, 4.417, 6.704], [7.078, 6.504, 8.917], [10.094, 2.193, 13.415], [6.737, 5.427, 10.068], [2.523, 6.262, 10.722], [4.053, 10.207, 8.169], [3.452, 9.07, 7.166], [10.32, 10.194, 5.534], [0.429, 7.787, 6.817], [9.6, 4.135, 7.032], [1.78, 1.695, 14.232], [4.775, 0.511, 9.339], [0.727, 4.237, 5.077], [6.044, 4.597, 11.308], [3.795, 1.763, 9.29], [1.704, 7.627, 11.018], [1.226, 7.245, 8.166], [0.24, 4.218, 8.15], [2.437, 4.964, 13.102], [5.361, 7.169, 6.649], [0.87, 9.965, 7.989], [9.397, 2.346, 5.043], [7.202, 8.34, 11.187], [0.411, 1.415, 9.937], [4.699, 8.564, 6.262], [8.348, 1.901, 10.414], [9.644, 3.925, 5.445], [10.428, 0.563, 8.664], [4.569, 9.34, 13.205], [9.002, 10.334, 9.019], [4.219, 6.012, 6.582], [7.773, 5.666, 7.676], [6.551, 6.678, 5.657], [11.121, 10.033, 15.925], [5.46, 3.268, 10.517], [10.06, 3.847, 9.571], [0.819, 9.331, 6.489], [7.058, 4.219, 12.46], [2.749, 7.837, 8.004], [1.814, 3.294, 5.923], [7.894, 7.61, 9.819], [10.131, 3.073, 11.985], [0.667, 2.966, 14.447], [3.274, 2.0, 13.863], [3.088, 5.09, 11.683], [6.019, 4.172, 6.312], [0.948, 5.666, 8.262], [7.773, 0.466, 9.846], [6.382, 0.703, 9.034], [9.992, 1.498, 7.411], [7.851, 7.717, 12.481], [1.41, 1.772, 5.513], [4.052, 3.272, 9.672], [2.364, 9.515, 6.038], [7.235, 5.285, 6.167], [2.89, 8.75, 11.154], [8.604, 2.018, 13.864], [0.778, 7.798, 9.643], [9.858, 2.522, 10.511], [4.4, 9.117, 11.632], [4.112, 3.984, 8.229], [5.928, 7.349, 8.177], [10.37, 1.303, 5.829], [4.709, 0.038, 10.88], [9.626, 10.628, 16.019], [1.483, 3.366, 7.521], [7.486, 9.973, 11.103], [0.677, 0.953, 13.201], [0.723, 8.766, 14.978], [2.909, 3.808, 10.656], [8.346, 4.826, 5.05], [10.241, 4.548, 17.385], [4.046, 6.261, 21.551], [11.044, 1.01, 21.548], [8.982, 6.409, 15.93], [7.544, 8.788, 21.361], [4.099, 10.482, 17.584], [7.298, 5.197, 18.074], [4.139, 9.113, 19.26], [5.832, 7.692, 19.681], [2.094, 4.788, 19.12], [0.732, 7.474, 12.254], [11.045, 4.787, 22.937], [1.748, 0.757, 15.61], [9.294, 3.493, 23.308], [7.688, 2.486, 17.625], [2.295, 2.124, 21.831], [5.796, 10.294, 19.472], [5.794, 8.746, 23.316], [4.046, 4.786, 22.934], [5.818, 1.723, 15.735], [5.797, 2.123, 21.831], [7.563, 7.799, 17.684], [2.373, 7.652, 19.731], [2.335, 10.172, 19.537], [4.044, 3.534, 21.347], [9.146, 1.035, 17.815], [5.778, 2.681, 19.496], [2.299, 5.933, 23.368], [4.045, 1.008, 21.545], [9.295, 7.379, 21.848], [2.294, 3.493, 23.302], [4.712, 5.336, 11.864], [2.582, 6.405, 17.997], [9.295, 11.19, 23.365], [11.046, 6.263, 21.555], [7.493, 9.09, 19.232], [11.044, 10.043, 22.943], [2.326, 1.024, 18.042], [4.099, 7.803, 17.68], [5.795, 3.492, 23.303], [11.038, 3.538, 21.35], [9.246, 6.266, 17.972], [5.796, 5.932, 23.366], [0.604, 8.777, 19.239], [11.036, 8.79, 21.362], [9.292, 8.747, 23.323], [1.108, 9.8, 17.462], [7.544, 3.536, 21.348], [5.934, 6.142, 15.78], [9.294, 2.126, 21.833], [7.709, 3.68, 19.297], [5.797, 7.375, 21.844], [7.546, 4.785, 22.936], [9.238, 2.301, 19.658], [7.364, 10.443, 17.558], [9.328, 4.895, 19.643], [5.786, 1.28, 17.683], [4.045, 10.041, 22.94], [7.547, 6.261, 21.553], [2.296, 11.188, 23.362], [10.893, 3.645, 19.074], [5.794, 11.188, 23.363], [2.292, 8.747, 23.315], [9.297, 5.934, 23.369], [5.847, 6.613, 17.638], [3.854, 3.64, 19.248], [7.545, 10.041, 22.942], [2.264, 2.326, 19.691], [2.295, 7.376, 21.845], [7.546, 1.008, 21.548], [4.043, 8.786, 21.36], [9.29, 7.645, 19.686], [7.88, 4.138, 15.557], [11.005, 1.974, 17.789], [7.871, 8.48, 15.149], [4.14, 4.291, 15.07], [2.608, 5.784, 16.184], [4.472, 5.281, 18.348], [3.813, 2.504, 17.612], [0.722, 6.102, 14.78], [6.166, 1.567, 13.068], [9.406, 10.087, 19.152], [4.318, 10.484, 15.269], [0.622, 7.21, 17.881], [2.556, 8.856, 13.93], [5.585, 8.142, 11.049], [9.367, 5.898, 11.561]]}, "run_times": ["melt and quench of 2 cells with the learned potential PET-MAD, 64 runs (159 atoms): 2,078 to 5,082 s each on 4 vCPUs (AMD EPYC, Intel Xeon).", "r²SCAN relaxation, 126 runs (159 atoms): 127 to 819 s each on 16 vCPUs (AMD EPYC, Intel Xeon).", "HSE06 single point, 4 runs (159 atoms): 568 to 1,014 s each on 16 vCPUs (AMD EPYC, Intel Xeon)."]}